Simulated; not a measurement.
{"formula": "CaBiO2F", "space_group": "P2_1/m", "property": "orbital make-up of the electronic states", "method": {"name": "r²SCAN, with Löwdin's projections of the states", "program": "our DFT code", "known_error": "In our tests on 61 crystals, our DFT code and VASP agreed within 0.05 eV on a centre and 1 point on a share nine times in ten, but another choice of orbitals often changes a share by 10 to 60% of itself, and typically moves a centre by 0.1 eV, or by 0.3 for an early metal's d and 0.7 for a metal's p."}, "notes": ["Our DFT code projects the states on free atoms' orbitals, made orthogonal by Löwdin's method, and our own script averages over energy, so counts and shares are approximate.", "A shell's centre is the mean energy of the middle 80% of its filled states, over all its element's atoms, and its marks are the means around their 10% and 90% points. Its count includes its share of the bonds, so a formally empty shell has one too.", "What a shell has below the lowest energy that is counted, as in the 2s bands of N, O and F, is left out, so its count can be short.", "Energies are from the valence-band top, and states are counted down to −12 eV, or −17 for Bi 6s. A shell may have gaps between its marks, so its centre is a mean and needn't be a level. Weight in a distant band can pull a mark far out, and the centre too.", "The shares of the highest filled and the lowest empty state are means over any states that are degenerate with them. Those within 0.3 eV can differ, since a flatter band nearby can outweigh that state.", "The rest of the states lies in shells that aren't named, such as most elements' outer s, or in no orbital, as between the atoms. Most metals' empty p shells aren't projected on, so their neighbours' counts and shares take in part of that weight.", "The empty d shell of Ca is projected on for the shares, and not for the counts.", "The d shell of Ca is wide enough to take in part of the neighbours' states, so its weight in the filled states can be too high.", "These states are calculated without spin–orbit coupling, which would split Bi 6p.", "The remaining notes are on the crystal's structure and ground state.", "With spin–orbit coupling a gap in r²SCAN is usually too narrow, so it needn't be nearer the real one than the gap without."], "values": {"filled_shells": {"Bi 6s": {"electrons_per_atom": 1.6, "centre_eV": -8.46, "lower_mark_eV": -10.5, "upper_mark_eV": -1.7}, "Bi 6p": {"electrons_per_atom": 1.5, "centre_eV": -3.3, "lower_mark_eV": -5.2, "upper_mark_eV": -1.0}, "O 2p": {"electrons_per_atom": 5.1, "centre_eV": -2.08, "lower_mark_eV": -5.1, "upper_mark_eV": -0.7}, "F 2p": {"electrons_per_atom": 5.8, "centre_eV": -3.14, "lower_mark_eV": -3.6, "upper_mark_eV": -2.3}}, "shares_within_0.3_eV_of_the_valence_band_top_percent": {"O 2p": 63, "Bi 6s": 18, "Bi 6p": 11, "F 2p": 4, "Ca 3d": 2, "the rest": 3}, "shares_within_0.3_eV_of_the_conduction_band_bottom_percent": {"Bi 6p": 60, "O 2p": 17, "Ca 3d": 3, "Bi 6s": 1, "F 2p": 1, "the rest": 18}, "shares_of_the_highest_filled_state_percent": {"O 2p": 63, "Bi 6s": 19, "Bi 6p": 11, "Ca 3d": 3, "F 2p": 2, "the rest": 2}, "shares_of_the_lowest_empty_state_percent": {"Bi 6p": 59, "O 2p": 17, "Ca 3d": 4, "F 2p": 1, "the rest": 19}}, "structure": {"cell": {"a": 6.124, "b": 3.955, "c": 7.905, "beta": 118.42}, "sites": [["Ca", "2e", 0.2131, 0.25, 0.4583], ["Bi", "2e", 0.2148, 0.25, 0.9563], ["O", "2e", 0.9637, 0.25, 0.0864], ["O", "2e", 1.0362, 0.25, 0.6611], ["F", "2e", 0.5271, 0.25, 0.3781]], "relaxed_in": "r²SCAN", "starting_structure": "a calculated one from the Open Quantum Materials Database"}, "ground_state": {"method": "r²SCAN", "program": "our DFT code", "energy_above_hull_meV_per_atom": 51, "magnetic_order": "none"}, "notes_on_the_results": {"notes": ["The remaining notes are on the crystal's structure and ground state.", "Without spin–orbit coupling, a wide gap in r²SCAN of an oxide of Bi is typically within about 10% of the measured edge of absorption."]}, "run_times": {"this_property": ["Our DFT code, r²SCAN single point with density of states, 2 runs (10 atoms, 140 k-points, 1,120-point k-mesh for the density of states): 18 to 21 s each on 16 vCPUs (AMD EPYC).", "Of these, the runs added for the analysis of the shells (methods run: r²SCAN) used 4.8 vCPU-minutes.", "Of these, the runs added for the analysis of the band edges (methods run: r²SCAN) used 5.6 vCPU-minutes.", "A calculation may also rest on runs that weren't added for it."]}}